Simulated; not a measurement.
{"formula": "LiBeBO3", "space_group": "P-1", "property": "phonon spectrum", "method": {"name": "harmonic phonons by finite displacements in r²SCAN", "program": "The DFT code for the forces and phonopy 4.13 for the interpolation, with our own scripts for the force constants and sums", "known_error": "In our tests of r²SCAN on insulators without moments, the highest optical frequency at Γ, without any longitudinal shift, was typically 1.3% from the measured one (91 crystals) and the entropy at 298 K 1.2% (62), with nine in ten within about 6 and 4%, but one soft polar mode was 30% too low."}, "notes": ["The force constants are from frozen waves at 8 distinct wavevectors, on a superlattice that is at least 9 Å across.", "The LO–TO splitting is from Born charges and ε∞ found by perturbation theory with r²SCAN.", "The optical frequencies at Γ are without the shift of the longitudinal modes.", "On a superlattice under 10 Å across the displacements may be off by 5% or more, since it has few of the long waves on which they rest.", "The sums over the modes are given whether or not the crystal survives to each temperature, and leave out anharmonicity and thermal expansion.", "An instability between the calculated wavevectors could be missed, as could a weak one to a uniform strain.", "The Debye temperature is that of a Debye spectrum with the same mean frequency, and can lie far from the usual one, which rests on the sound waves.", "The dispersion's lines are in the reciprocal axes of the conventional cell, and run from Γ up to the wave that doubles the primitive cell. A point with * is interpolated, which is least sure for the lowest branches, and can make a real mode imaginary. At ζ = 0 the longitudinal modes have their shift for that direction. On a superlattice under 10 Å across, a low mode with * can be off by half or more, as one was in our test of HfVGe.", "Wavevectors q are in the reciprocal axes of the conventional cell.", "The remaining notes are on the crystal's structure and ground state.", "The gap in r²SCAN is typically 20 to 30% too narrow, by our tests."], "structure": {"cell": {"a": 4.605, "b": 4.667, "c": 5.851, "alpha": 68.27, "beta": 72.17, "gamma": 61.12}, "sites": [["Li", "2i", 0.2441, 0.1299, 0.1617], ["Be", "2i", 0.142, 0.2733, 0.6568], ["B", "2i", 0.4293, 0.598, 0.7313], ["O", "2i", 0.1692, 0.9016, 0.7404], ["O", "2i", 0.2434, 0.4224, 0.3398], ["O", "2i", 0.3755, 0.3108, 0.7927]], "relaxed_in": "r²SCAN", "starting_structure": "a measured one from the Crystallography Open Database"}, "values": {"has_imaginary_modes": false, "highest_frequency_cm-1": 1508, "optical_frequencies_at_gamma_cm-1": [151, 184, 210, 263, 271, 354, 358, 368, 399, 418, 421, 446, 487, 524, 524, 547, 599, 603, 621, 647, 689, 711, 757, 770, 790, 844, 873, 980, 1010, 1231, 1238, 1334, 1337], "highest_longitudinal_frequency_at_gamma_cm-1": 1508, "frequencies_at_zone_boundary_cm-1": {"q = (0, 0, 1/2)": [82, 99, 127, 152, 171, 222, 260, 280, 327, 369, 374, 403, 427, 438, 453, 497, 507, 535, 548, 599, 618, 635, 660, 685, 748, 755, 791, 839, 854, 875, 994, 1011, 1240, 1241, 1334, 1338], "q = (1/2, 1/2, 0)": [108, 152, 188, 189, 218, 269, 310, 311, 316, 356, 379, 392, 401, 439, 454, 455, 485, 510, 549, 588, 603, 623, 642, 644, 689, 769, 783, 820, 830, 878, 1032, 1081, 1233, 1308, 1385, 1416], "q = (1/2, 0, 0)": [121, 166, 191, 224, 224, 243, 264, 304, 338, 344, 362, 396, 401, 420, 435, 468, 494, 508, 530, 533, 604, 611, 644, 681, 733, 782, 801, 822, 857, 868, 1030, 1039, 1244, 1317, 1358, 1436], "q = (0, 1/2, 1/2)": [140, 164, 180, 201, 231, 282, 317, 331, 344, 353, 373, 384, 415, 430, 435, 439, 468, 514, 567, 594, 596, 603, 630, 654, 739, 744, 789, 790, 844, 860, 1053, 1061, 1235, 1269, 1392, 1460], "q = (1/2, 1/2, 1/2)": [149, 184, 202, 223, 243, 256, 279, 302, 340, 341, 375, 389, 414, 432, 436, 458, 474, 515, 537, 593, 607, 624, 635, 638, 708, 745, 780, 823, 834, 884, 1043, 1055, 1275, 1294, 1385, 1399], "q = (1/2, 0, 1/2)": [156, 164, 180, 227, 233, 280, 288, 319, 334, 342, 345, 383, 402, 410, 448, 469, 493, 493, 527, 535, 604, 619, 653, 696, 718, 740, 824, 838, 844, 868, 1026, 1040, 1263, 1313, 1362, 1400], "q = (0, 1/2, 0)": [162, 169, 176, 177, 216, 269, 304, 329, 348, 367, 383, 389, 409, 423, 435, 446, 491, 498, 541, 588, 601, 605, 626, 673, 703, 773, 782, 788, 842, 862, 1040, 1072, 1250, 1251, 1412, 1460]}, "dispersion_cm-1": {"(ζ, 0, 0)": {"ζ = 0": [0, 0, 0, 151, 184, 210, 263, 271, 355, 358, 369, 399, 421, 423, 446, 493, 524, 526, 547, 599, 603, 645, 686, 689, 716, 757, 790, 833, 860, 873, 994, 1010, 1238, 1280, 1337, 1448], "ζ = 1/4*": [74, 118, 176, 204, 207, 223, 264, 277, 333, 350, 355, 385, 406, 432, 439, 453, 513, 528, 541, 585, 605, 621, 660, 687, 728, 774, 789, 826, 851, 882, 1009, 1031, 1237, 1301, 1347, 1444], "ζ = 1/2": [121, 166, 191, 224, 224, 243, 264, 304, 338, 344, 362, 396, 401, 420, 435, 468, 494, 508, 530, 533, 604, 611, 644, 681, 733, 782, 801, 822, 857, 868, 1030, 1039, 1244, 1317, 1358, 1436]}, "(0, ζ, 0)": {"ζ = 0": [0, 0, 0, 151, 184, 211, 263, 271, 354, 358, 373, 399, 421, 445, 446, 492, 524, 527, 547, 599, 603, 632, 656, 689, 717, 757, 772, 790, 873, 928, 986, 1010, 1233, 1238, 1337, 1503], "ζ = 1/4*": [87, 130, 167, 193, 216, 241, 280, 294, 331, 345, 366, 376, 415, 429, 456, 477, 511, 534, 535, 589, 609, 614, 649, 673, 707, 764, 784, 789, 849, 888, 1012, 1054, 1236, 1251, 1370, 1487], "ζ = 1/2": [162, 169, 176, 177, 216, 269, 304, 329, 348, 367, 383, 389, 409, 423, 435, 446, 491, 498, 541, 588, 601, 605, 626, 673, 703, 773, 782, 788, 842, 862, 1040, 1072, 1250, 1251, 1412, 1460]}, "(0, 0, ζ)": {"ζ = 0": [0, 0, 0, 151, 184, 225, 263, 271, 354, 358, 399, 414, 421, 436, 446, 493, 524, 527, 547, 599, 611, 635, 654, 689, 756, 757, 790, 842, 858, 873, 994, 1010, 1238, 1244, 1334, 1337], "ζ = 1/4*": [53, 60, 91, 144, 184, 230, 257, 276, 340, 364, 394, 399, 423, 437, 454, 495, 513, 534, 546, 599, 615, 635, 657, 687, 752, 756, 790, 841, 856, 874, 994, 1010, 1239, 1243, 1334, 1337], "ζ = 1/2": [82, 99, 127, 152, 171, 222, 260, 280, 327, 369, 374, 403, 427, 438, 453, 497, 507, 535, 548, 599, 618, 635, 660, 685, 748, 755, 791, 839, 854, 875, 994, 1011, 1240, 1241, 1334, 1338]}}, "density_of_states": {"bin_width_cm-1": 100, "percent_of_modes": [1, 9, 11, 13, 12, 11, 10, 8, 8, 0, 5, 0, 4, 5, 2, 0]}, "mean_frequency_cm-1": 605, "mean_frequency_by_element_cm-1": {"Li": 430, "Be": 663, "B": 920, "O": 538}, "debye_temperature_of_the_mean_frequency_K": 1160, "widest_gap_cm-1": 140, "branch_groups": [{"branches": 30, "range_cm-1": [0, 936], "kinetic_energy_percent": {"O": 51, "Li": 20, "Be": 18, "B": 10}}, {"branches": 2, "range_cm-1": [980, 1081], "kinetic_energy_percent": {"O": 74, "Be": 22}}, {"branches": 4, "range_cm-1": [1221, 1508], "kinetic_energy_percent": {"B": 70, "O": 28}}], "zero_point_energy_meV_per_atom": 112.4, "vibrational_free_energy_meV_per_atom": {"50 K": 112, "100 K": 112, "200 K": 108, "298 K": 100, "600 K": 47, "1000 K": -73}, "vibrational_entropy_J_per_K_mol_atoms": {"50 K": 0.3, "100 K": 1.6, "200 K": 5.9, "298 K": 10.6, "600 K": 22.8, "1000 K": 34.0}, "isochoric_heat_capacity_J_per_K_mol_atoms": {"50 K": 0.8, "100 K": 3.5, "200 K": 9.5, "298 K": 13.9, "600 K": 20.5, "1000 K": 23.1}, "isochoric_specific_heat_at_298_K_J_per_g_K": 1.12, "mean_on_site_force_constant_N_per_m": {"Li": 83, "Be": 263, "B": 653, "O": 378}, "rms_displacement_along_one_axis_at_298_K_Å": {"Li": 0.103, "Be": 0.08, "B": 0.071, "O": 0.082}, "rms_displacement_along_one_axis_at_0_K_Å": {"Li": 0.08, "Be": 0.06, "B": 0.051, "O": 0.055}, "rms_displacement_by_axis_at_298_K_Å": {"Li": {"a": 0.093, "b": 0.098, "c": 0.116}, "Be": {"a": 0.073, "b": 0.072, "c": 0.093}, "B": {"a": 0.066, "b": 0.065, "c": 0.081}, "O": {"a": 0.072, "b": 0.071, "c": 0.102}}}, "ground_state": {"method": "r²SCAN", "program": "dft", "energy_above_hull_meV_per_atom": 10, "magnetic_order": "none"}, "notes_on_the_results": {"notes": ["The zone's boundary is listed only where a wave doubles the cell. The softest mode there has 65% of its kinetic energy on O, 15% on B and 12% on Be, and moves the atoms mostly along a."]}, "run_times": {"this_property": ["r²SCAN single point, 163 runs: from 7 s (12 atoms, 96 k-points) to 20 s (24 atoms, 48 k-points) on 4 vCPUs (AMD EPYC), summing to 38 min.", "r²SCAN DFPT permittivity and Born charges with their ground state (12 atoms, 100 k-points, further k-points of its own for the field's response): 11 s on 16 vCPUs (AMD EPYC).", "phonopy, phonon spectrum and thermal properties from given force constants (12 atoms): 9 s on 4 vCPUs (AMD EPYC).", "phonopy, phonon density of states from given force constants (12 atoms): 5 s on 4 vCPUs (AMD EPYC).", "phonopy, phonon dispersion from given force constants (12 atoms): 2 s on 4 vCPUs (AMD EPYC).", "Together these used 2.6 vCPU-hours."]}}